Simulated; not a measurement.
{"property": "formation energy and charge levels of a defect in a 2D semiconductor or insulator", "host": "monolayer SnS₂ (1T)", "formula": "SnS2", "defect": "an adatom of W", "symbol": "W_ad", "series": ["Adatoms on monolayer SnS₂, with what is put in changing", "Monolayers with W as an adatom, with the host changing"], "method": "Plane-wave PAW DFT in our DFT code, on a free-standing monolayer that repeats only in its plane, with no symmetry and no vibrations. r²SCAN+rVV10 made 88 rough relaxations in a cell of 36 sites at one k-point, from different sites, remade bonds, random moves and net spins, and from the lowest neutral shapes among 120 relaxations in a learned potential. The search had no starts from the learned potential PET-MAD. In 3,051 other cases its starts gave a neutral form over 0.1 eV (4% of a typical gap) below the other first starts' in 1.0%, and such a form of another defect in 2.4%. That test covered only neutral states. r²SCAN+rVV10 relaxed the lowest few at each charge in the main cell of 108 sites at Γ, and HSE06, which has no dispersion here, relaxed the lowest few of those, and each charge's shape at the next. r²SCAN+rVV10 also tried HSE06's lowest. rev-vdW-DF2 relaxed only r²SCAN+rVV10's lowest, or failing that HSE06's. Each of these three functionals has its own lattice, which is held. Forces were brought under 0.025 eV/Å. The charges from −2 to +2 were tried. The screened hybrid is a single point on HSE06's structure. It is r²SCAN with a share of exact exchange that follows the sheet's calculated screening, from 13% at short range to 100% at long range. Spin–orbit coupling is only in the values that name it, which are single points with any moment along the normal. Each listed charge's lowest state in the main cell was tested by our DFT code's search for lower electronic states. A charged cell is corrected to a lone defect by our own form of the dielectric-slab correction (after Komsa and others, Phys. Rev. X 4, 031044), with r²SCAN+rVV10's static polarisabilities and the far atoms' potentials. The large cell has 192 sites. VASP 6.6.1 repeated r²SCAN+rVV10's structures as single points.", "lab_check_and_known_error": "This kind missed its lab check for levels, sites and ionisation energies, and passed it for the type of doping. The levels were measured by tunnelling in Mo and W dichalcogenides on substrates, while these sheets are free, and are themselves uncertain by 0.1 to 0.35 eV. With spin–orbit shifts added, HSE06's one-electron levels missed 21 measured depths by 0.30 eV on average (14% of the gap, against a mark of 10%), mostly by being shallower, and ordered 87% of clearly different pairs rightly. Its charge transition levels missed 12 by 0.29 eV (15%), the screened hybrid's by 0.27 (14%), and both ordered only 55% rightly. HSE06 had the measured type of doping in 24 of 26 cases, and the site, shape or spin in 10 of 14, some of them measured on thicker crystals, and two hosts' ionisation energies missed by 3% on average. Before doubtful measurements were set aside those were 25 of 29, 10 of 15 and, for three hosts, 6%. No formation energy was checked against a measurement. In r²SCAN+rVV10, and mostly in Mo and W dichalcogenides, a cell about twice as large moved formation energies and levels by 0.02 eV on average (under 1% of the mean energy or gap), though a shallow carrier's can move by 0.2. In that functional VASP repeated 49 formation energies to 0.02 eV on average (0.7% of their mean size), and 99 levels to under 0.01 eV (0.3% of the gap). In 59 cases from across this kind, a search with three times the starts found an HSE06 state that was over 0.1 eV lower (4% of a typical gap) at 10 of 195 charges, by up to 0.85 eV, though at none in a Mo or W dichalcogenide.", "definitions": "A defect counts as named while its guests stay near their sites and no other atom leaves its own by most of a bond. Other defects of the same atoms, such as swaps, weren't searched in full. Charge transition levels are thermodynamic, between the lowest shapes and spins found at each charge, and include the weakly screened energy of charging a sheet in vacuum. Of the band gaps, only the screened hybrid's and G₀W₀'s have that energy too, so a level just beyond another method's edge (a negative depth) can be inside a free sheet's gap. The screened hybrid's depths can be a few tenths of an eV too large, as its gap is mostly wider than G₀W₀'s and lacks spin–orbit coupling. A substrate or a dielectric would narrow the gap, and make donors and acceptors shallower. A carrier spreads over the cell if its mean weight on the outer half of the atoms is over 60% of that on all. A charge that is only such a carrier isn't counted, and a method that doesn't hold a charge has no value for its levels. A defect that is positive at mid-gap acts as a donor, and one that is negative as an acceptor, while a neutral one may still be a deep trap. There two charges are given where a level lies within 0.1 eV, and a neutral defect's spread carrier counts as given up. The screening length is 2π times the in-plane polarisability. One-electron levels are Kohn–Sham eigenvalues above that method's valence band, aligned by the far atoms with no charge correction. They're among the ten bands on either side of the last filled one, less those that spread over the cell. Without spin or spin–orbit coupling each holds two electrons. HSE06's solid reservoirs have r²SCAN+rVV10's cells, which are scaled to its own minimum unless they hold layers, chains or molecules. In a limit that is rich in one of the host's elements, the monolayer sets the other's, and no further compound is considered. A method in which the monolayer is unstable against its elements has no such limits. Heights count from the bent sheet, and nearest atoms are in Å from the defect's middle, with z along the normal. Moments are Hirshfeld's. A small v is a vacancy.", "notes": ["In HSE06 and r²SCAN+rVV10 neutral W_ad is metastable, since the same atoms are lower as another defect, which is described at the end. No barrier between them was calculated, and no other neutral value is of that form.", "W_ad(0) is counted, in r²SCAN+rVV10 and the runs that start from it, with another shape. There: One W lies 0.38 Å beyond the sheet's outer plane of atoms, in line with a site of Sn along the normal, with 3 S at 2.26 (×2) and 2.30 Å and 1 Sn at 2.62 Å. Of the host's atoms, these have drawn apart: S–Sn from 2.57 to 3.38 Å, S–Sn from 2.57 to 3.40 Å and S–Sn from 2.57 to 3.48 Å.", "W_ad(0) has another spin within 0.05 eV in HSE06, so its spin is undecided.", "W_ad(-1) is counted, in r²SCAN+rVV10 and the runs that start from it, with a net spin of 3 μB and another shape. There: One W lies 0.39 Å beyond the sheet's outer plane of atoms, in line with a site of Sn along the normal, with 3 S at 2.27 Å and 1 Sn at 2.62 Å. Of the host's atoms, these have drawn apart: S–Sn from 2.57 to 3.40 Å (×2) and S–Sn from 2.57 to 3.42 Å.", "In r²SCAN+rVV10 the level to the charge -2 lies well inside the conduction band, and isn't listed.", "The charge +3 wasn't tried, and may be stable too.", "In HSE06 the charge -1 is stable over less than 0.15 eV, which is within the method's error."], "host_values": {"lattice_constants_Å": {"HSE06": [3.66], "r²SCAN+rVV10": [3.655], "rev-vdW-DF2": [3.683]}, "bonds_in_HSE06_Å": {"Sn–S": [2.56]}, "band_gap_eV": {"HSE06": 2.52, "screened hybrid": 3.58, "r²SCAN+rVV10": 1.95, "rev-vdW-DF2": 1.48, "r²SCAN+rVV10 with spin–orbit coupling": 1.96, "G₀W₀ from r²SCAN, on HSE06's structure": 3.38}, "valence_band_from_the_vacuum_eV": {"HSE06": -7.44, "screened hybrid": -8.03, "r²SCAN+rVV10": -7.11, "rev-vdW-DF2": -6.95, "r²SCAN+rVV10 with spin–orbit coupling": -7.11}, "static_screening_length_in_r²SCAN+rVV10_Å": 46.2, "carriers_trapped_by_the_perfect_sheet": {"about": "In the same cells and methods, the sheet with no defect was searched for a pair of holes or of electrons that traps itself, from joined atoms and broken bonds, and in HSE06 for a single carrier, from a few distortions. A positive depth means that they are lower trapped than in the band, and a negative one that the state is metastable. No barrier to trapping was calculated, and none of this was checked against a measurement.", "states": [{"carriers": "two holes", "structure_in_HSE06": "Of the host's atoms, these have drawn together: S–S from 3.66 to 2.11 Å. Of the host's atoms, these have drawn apart: S–Sn from 2.56 to 3.73 Å and S–Sn from 2.56 to 3.74 Å. The sheet bends by 0.2 Å across the cell.", "transition": "(+2/0)", "above_the_valence_band_eV": {"HSE06": 0.08, "screened hybrid": 0.51, "r²SCAN+rVV10": -0.37}}]}, "formation_energy_eV_per_formula_unit": {"HSE06": -1.36, "r²SCAN+rVV10": -1.38, "rev-vdW-DF2": -1.11}}, "formation_energy_when_neutral_eV": {"caution": "Some of these results are doubtful; see the notes after them.", "from bcc W": {"HSE06": 3.07, "r²SCAN+rVV10": 3.05, "rev-vdW-DF2": 2.34, "r²SCAN+rVV10 in the large cell": 3.12, "r²SCAN+rVV10 in VASP": 3.03}, "notes_on_the_results": {"caution": ["The defect overlaps its images, so this value depends on the cell's size. In r²SCAN+rVV10 it moves by +0.17 eV from Γ to the zone's boundary. At the charge 0 the adatom has sunk in and pushed the atom under it towards the other face, nearly as a split interstitial, so this isn't a plain adatom's value. At the charge 0, r²SCAN+rVV10 has another shape or spin than HSE06, and rev-vdW-DF2 starts from that. At the charge 0 the same atoms were 0.1 eV lower as another defect, in HSE06, which isn't counted."]}}, "energy_released_as_the_free_neutral_atom_joins_the_sheet_eV": {"HSE06": 4.59, "r²SCAN+rVV10": 5.3, "rev-vdW-DF2": 6.39, "r²SCAN+rVV10 in the large cell": 5.23}, "charge_with_the_Fermi_level_at_mid_gap": {"HSE06": "+1", "screened hybrid": "+1", "r²SCAN+rVV10": "+1", "rev-vdW-DF2": "+1"}, "charges_stable_within_the_gap": {"HSE06": [2, 1, 0, -1], "screened hybrid": [2, 1, 0, -1]}, "charge_transition_levels": [{"transition": "(+2/+1)", "caution": "Some of these results are doubtful; see the notes after them.", "from_the_vacuum_eV": {"HSE06": -6.39, "screened hybrid": -6.46, "r²SCAN+rVV10": -6.49, "rev-vdW-DF2": -6.59, "r²SCAN+rVV10 with spin–orbit coupling": -6.49, "r²SCAN+rVV10 in the large cell": -6.48, "r²SCAN+rVV10 in VASP": -6.5}, "above_the_valence_band_eV": {"HSE06": 1.05, "screened hybrid": 1.57, "r²SCAN+rVV10": 0.62, "rev-vdW-DF2": 0.35, "r²SCAN+rVV10 with spin–orbit coupling": 0.62, "r²SCAN+rVV10 in the large cell": 0.63}, "below_the_conduction_band_eV": {"HSE06": 1.47, "screened hybrid": 2.02, "r²SCAN+rVV10": 1.33, "rev-vdW-DF2": 1.13, "r²SCAN+rVV10 with spin–orbit coupling": 1.33, "r²SCAN+rVV10 in the large cell": 1.32}, "notes_on_the_results": {"caution": ["At the charges +2 and +1 the adatom has sunk in and pushed the atom under it towards the other face, nearly as a split interstitial, so this isn't a plain adatom's value."]}}, {"transition": "(+1/0)", "caution": "Some of these results are doubtful; see the notes after them.", "from_the_vacuum_eV": {"HSE06": -5.64, "screened hybrid": -5.65, "r²SCAN+rVV10": -5.75, "rev-vdW-DF2": -6.05, "r²SCAN+rVV10 with spin–orbit coupling": -5.75, "r²SCAN+rVV10 in the large cell": -5.72, "r²SCAN+rVV10 in VASP": -5.76}, "above_the_valence_band_eV": {"HSE06": 1.8, "screened hybrid": 2.38, "r²SCAN+rVV10": 1.36, "rev-vdW-DF2": 0.89, "r²SCAN+rVV10 with spin–orbit coupling": 1.36, "r²SCAN+rVV10 in the large cell": 1.4}, "below_the_conduction_band_eV": {"HSE06": 0.73, "screened hybrid": 1.21, "r²SCAN+rVV10": 0.59, "rev-vdW-DF2": 0.59, "r²SCAN+rVV10 with spin–orbit coupling": 0.6, "r²SCAN+rVV10 in the large cell": 0.56}, "notes_on_the_results": {"caution": ["The defect overlaps its images, so this value depends on the cell's size. In r²SCAN+rVV10 it moves by +0.13 eV from Γ to the zone's boundary. At the charges +1 and 0 the adatom has sunk in and pushed the atom under it towards the other face, nearly as a split interstitial, so this isn't a plain adatom's value. At the charge 0, r²SCAN+rVV10 has another shape or spin than HSE06, and rev-vdW-DF2 starts from that. At the charge 0 the same atoms were 0.1 eV lower as another defect, in HSE06, which isn't counted."]}}, {"transition": "(0/-1)", "caution": "Some of these results are doubtful; see the notes after them.", "from_the_vacuum_eV": {"HSE06": -4.96, "screened hybrid": -4.95, "r²SCAN+rVV10": -5.04, "rev-vdW-DF2": -5.27, "r²SCAN+rVV10 with spin–orbit coupling": -5.04, "r²SCAN+rVV10 in the large cell": -5.04, "r²SCAN+rVV10 in VASP": -5.06}, "above_the_valence_band_eV": {"HSE06": 2.49, "screened hybrid": 3.08, "r²SCAN+rVV10": 2.07, "rev-vdW-DF2": 1.68, "r²SCAN+rVV10 with spin–orbit coupling": 2.07, "r²SCAN+rVV10 in the large cell": 2.08}, "below_the_conduction_band_eV": {"HSE06": 0.04, "screened hybrid": 0.51, "r²SCAN+rVV10": -0.12, "rev-vdW-DF2": -0.2, "r²SCAN+rVV10 with spin–orbit coupling": -0.12, "r²SCAN+rVV10 in the large cell": -0.12}, "notes_on_the_results": {"caution": ["The defect overlaps its images, so this value depends on the cell's size. In r²SCAN+rVV10 it moves by +0.14 eV from Γ to the zone's boundary. At the charges 0 and -1 the adatom has sunk in and pushed the atom under it towards the other face, nearly as a split interstitial, so this isn't a plain adatom's value. At the charge 0, r²SCAN+rVV10 has another shape or spin than HSE06, and rev-vdW-DF2 starts from that. At the charge -1, r²SCAN+rVV10 has another shape or spin than HSE06, and rev-vdW-DF2 starts from that. At the charge 0 the same atoms were 0.1 eV lower as another defect, in HSE06, which isn't counted."]}}], "agreement_of_the_methods": "HSE06, r²SCAN+rVV10 and rev-vdW-DF2 agree on the sign of the formation energy from the elements, and span 0.73 eV, or 24% of the largest. HSE06, screened hybrid, r²SCAN+rVV10 and rev-vdW-DF2 agree on its charge at mid-gap. From the vacuum, the 4 functionals' (+2/+1) levels span 0.20 eV, or 8% of HSE06's gap. From the vacuum, the 4 functionals' (+1/0) levels span 0.41 eV, or 16% of HSE06's gap. From the vacuum, the 4 functionals' (0/-1) levels span 0.32 eV, or 13% of HSE06's gap.", "states": [{"charge": 2, "method": "HSE06", "net_spin_μB": 2, "structure": "One W lies 0.45 Å beyond the sheet's outer plane of atoms, in line with a site of Sn along the normal, with 3 S at 2.28 Å and 1 Sn at 2.61 Å. Of the host's atoms, these have drawn apart: S–Sn from 2.56 to 3.36 Å (×3).", "largest_moments_μB": ["W 1.45", "S 0.08", "S 0.08", "S 0.08"], "Bader_charges_e": ["W +1.27"], "one_electron_levels_in_the_gap_eV": {"HSE06": ["0.87 (×2): up, filled, 46% on S, 46% on W, 8% on Sn", "2.19 (×2): up, empty, 60% on S, 29% on Sn, 11% on W", "2.28 (×2): down, empty, 62% on S, 32% on Sn, 6% on W"], "r²SCAN+rVV10 with spin–orbit coupling": ["0.81: filled", "0.95: filled", "1.62 (×2): empty", "1.68 (×2): empty"]}, "charge_correction_eV": 2.49, "nearest_atoms": ["W 0.00 0.00 1.84", "S 1.97 -1.14 1.71", "S 0.00 2.28 1.71", "S -1.97 -1.14 1.71", "Sn 0.00 0.00 -0.77"]}, {"charge": 1, "method": "HSE06", "net_spin_μB": 3, "structure": "One W lies 0.42 Å beyond the sheet's outer plane of atoms, in line with a site of Sn along the normal, with 3 S at 2.28 and 2.31 (×2) Å and 1 Sn at 2.62 Å. Of the host's atoms, these have drawn apart: S–Sn from 2.56 to 3.30 Å, S–Sn from 2.56 to 3.40 Å and S–Sn from 2.56 to 3.41 Å.", "largest_moments_μB": ["W 1.77", "S 0.09", "S 0.09", "S 0.09", "S 0.09", "Sn 0.08", "Sn 0.08"], "Bader_charges_e": ["W +1.19"], "one_electron_levels_in_the_gap_eV": {"HSE06": ["0.88: up, filled, 48% on W, 44% on S, 8% on Sn", "0.96: up, filled, 46% on W, 45% on S, 9% on Sn", "1.70: up, filled, 56% on S, 24% on Sn, 21% on W", "2.29: up, empty, 61% on S, 30% on Sn, 9% on W", "2.31: down, empty, 62% on S, 32% on Sn, 5% on W"], "r²SCAN+rVV10 with spin–orbit coupling": ["0.86: filled", "1.01: filled", "1.45: filled", "1.72 (×2): empty", "1.79: empty"]}, "charge_correction_eV": 0.66, "nearest_atoms": ["W 0.00 0.00 1.80", "S -1.97 -1.13 1.65", "S -0.15 2.30 1.67", "S 1.92 -1.28 1.67", "Sn -0.06 -0.03 -0.81"], "next_states_found": [{"higher_by_eV": {"HSE06": 0.15}, "net_spin_μB": 1, "structure": "One W lies 0.40 Å beyond the sheet's outer plane of atoms, in line with a site of Sn along the normal, with 3 S at 2.23, 2.28 and 2.30 Å and 1 Sn at 2.61 Å. Of the host's atoms, these have drawn apart: S–Sn from 2.56 to 3.40 Å, S–Sn from 2.56 to 3.42 Å and S–Sn from 2.56 to 3.43 Å."}]}, {"charge": 0, "method": "HSE06", "net_spin_μB": 2, "structure": "One W lies 0.41 Å beyond the sheet's outer plane of atoms, in line with a site of Sn along the normal, with 3 S at 2.20, 2.29 and 2.32 Å and 1 Sn at 2.63 Å. Of the host's atoms, these have drawn apart: S–Sn from 2.56 to 3.05 Å, S–Sn from 2.56 to 3.37 Å, S–Sn from 2.56 to 3.45 Å and S–Sn from 2.56 to 3.48 Å.", "largest_moments_μB": ["W 1.45", "S 0.08", "S 0.07", "Sn 0.06"], "Bader_charges_e": ["W +1.24"], "one_electron_levels_in_the_gap_eV": {"HSE06": ["0.90: up, filled, 48% on W, 44% on S, 8% on Sn", "1.10: up, filled, 47% on S, 42% on W, 11% on Sn", "1.56: up, filled, 62% on S, 31% on Sn, 7% on W", "2.38: up, empty, 61% on S, 31% on Sn, 8% on W", "1.55: down, filled, 64% on S, 32% on Sn"], "r²SCAN+rVV10 with spin–orbit coupling": ["0.95: filled", "1.13: filled", "1.50: filled", "1.60: filled", "1.82 (×2): empty"]}, "nearest_atoms": ["W 0.00 0.00 1.81", "S 1.71 -1.38 1.94", "S -1.95 -1.19 1.66", "S 0.06 2.31 1.67", "Sn 0.12 0.04 -0.81"], "next_states_found": [{"higher_by_eV": {"HSE06": 0.02}, "net_spin_μB": 4, "structure": "One W lies 0.40 Å beyond the sheet's outer plane of atoms, in line with a site of Sn along the normal, with 3 S at 2.30 Å and 1 Sn at 2.62 Å. Of the host's atoms, these have drawn apart: S–Sn from 2.56 to 3.38 Å (×3)."}, {"higher_by_eV": {"HSE06": 0.08}, "net_spin_μB": 2, "structure": "One W lies 0.38 Å beyond the sheet's outer plane of atoms, in line with a site of Sn along the normal, with 3 S at 2.26 and 2.29 (×2) Å and 1 Sn at 2.62 Å. Of the host's atoms, these have drawn apart: S–Sn from 2.56 to 3.32 Å, S–Sn from 2.56 to 3.44 Å and S–Sn from 2.56 to 3.45 Å."}]}, {"charge": -1, "method": "HSE06", "net_spin_μB": 1, "structure": "One W lies 0.46 Å beyond the sheet's outer plane of atoms, in line with a site of Sn along the normal, with 3 S at 2.10 and 2.29 (×2) Å and 1 Sn at 2.66 Å. Of the host's atoms, these have drawn apart: S–Sn from 2.56 to 3.23 Å, S–Sn from 2.56 to 3.28 Å, S–Sn from 2.56 to 3.48 Å, S–Sn from 2.56 to 3.49 Å and S–Sn from 2.56 to 3.54 Å.", "largest_moments_μB": ["W 0.86", "S 0.07", "S 0.07", "S -0.07"], "Bader_charges_e": ["W +1.30"], "one_electron_levels_in_the_gap_eV": {"HSE06": ["0.18: up, filled, 92% on S, 8% on Sn", "1.04: up, filled, 46% on S, 45% on W, 9% on Sn", "1.27: up, filled, 60% on S, 25% on Sn, 15% on W", "1.59: up, filled, 62% on S, 34% on Sn", "2.47: up, empty, 58% on S, 27% on Sn, 15% on W", "0.18: down, filled, 92% on S, 8% on Sn", "1.34: down, filled, 64% on S, 28% on Sn, 8% on W", "1.53: down, filled, 63% on S, 35% on Sn"], "r²SCAN+rVV10 with spin–orbit coupling": ["0.99: filled", "1.14: filled", "1.58: filled", "1.69 (×2): filled"]}, "charge_correction_eV": 0.53, "nearest_atoms": ["W 0.00 0.00 1.91", "S -1.80 -1.00 2.35", "S -0.19 2.27 1.75", "S 1.87 -1.31 1.75", "Sn -0.28 -0.17 -0.73", "S 1.77 1.01 -1.47"], "next_states_found": [{"higher_by_eV": {"HSE06": 0.06}, "net_spin_μB": 3, "structure": "One W lies 0.40 Å beyond the sheet's outer plane of atoms, in line with a site of Sn along the normal, with 3 S at 2.22, 2.28 and 2.33 Å and 1 Sn at 2.63 Å. Of the host's atoms, these have drawn apart: S–Sn from 2.56 to 3.08 Å, S–Sn from 2.56 to 3.31 Å, S–Sn from 2.56 to 3.44 Å and S–Sn from 2.56 to 3.61 Å."}, {"higher_by_eV": {"HSE06": 0.14}, "net_spin_μB": 3, "structure": "One W lies 0.39 Å beyond the sheet's outer plane of atoms, in line with a site of Sn along the normal, with 3 S at 2.27 (×2) and 2.30 Å and 1 Sn at 2.62 Å. Of the host's atoms, these have drawn apart: S–Sn from 2.56 to 3.40 Å (×3)."}]}], "lowest_neutral_shapes_of_the_search": [{"method": "r²SCAN+rVV10, roughly, in the small cell", "above_the_lowest_eV": 0.0, "net_spin_μB": 2, "structure": "One W lies 0.39 Å beyond the sheet's outer plane of atoms, in line with a site of Sn along the normal, with 3 S at 2.27 Å and 1 Sn at 2.63 Å. Of the host's atoms, these have drawn apart: S–Sn from 2.57 to 3.33 Å and S–Sn from 2.57 to 3.44 Å (×2)."}, {"method": "r²SCAN+rVV10, roughly, in the small cell", "above_the_lowest_eV": 0.35, "net_spin_μB": 0, "structure": "One W lies 0.55 Å beyond the sheet's outer plane of atoms, in line with a site of Sn along the normal, with 3 S at 2.25 (×2) and 2.29 Å and 1 Sn at 2.60 Å. Of the host's atoms, these have drawn apart: S–Sn from 2.57 to 3.19 Å (×2) and S–Sn from 2.57 to 3.21 Å."}], "the_same_neutral_atoms_as_another_defect": {"lower_by_eV": {"HSE06": 0.07, "r²SCAN+rVV10": 0.06}, "method": "HSE06", "net_spin_μB": 0, "structure": "One Sn lies 1.05 Å along the normal and 0.22 Å sideways from a site of Sn, with 3 S at 2.46 (×2) and 2.49 Å and 1 W at 2.71 Å. From it, that site's other neighbours are 2 S at 3.22 Å. One S lies 1.61 Å outwards and 0.18 Å sideways from a site of S, with 1 W at 2.14 Å. From it, that site's other neighbours are 2 Sn at 3.40 Å. One W lies 0.13 Å outwards and 1.29 Å sideways from a site of S, with 3 S at 2.14 and 2.33 (×2) Å and 3 Sn at 2.71 and 3.04 (×2) Å. Those two sites are 2.56 Å apart. The sheet bends by 0.2 Å across the cell."}, "run_times": ["r²SCAN+rVV10 single point in our DFT code (36 atoms): 12 s on 4 vCPUs (AMD EPYC).", "r²SCAN+rVV10 rough relaxations of the search, up to eight in turn, in our DFT code, 20 runs (37 atoms): 45 to 3,186 s each on 4 vCPUs (AMD EPYC 9755).", "relaxations with a learned potential, and not DFT (37 atoms): 5 s on one shared H100.", "r²SCAN+rVV10 single point in our DFT code, 6 runs (108 to 109 atoms): 27 to 126 s each on 16 vCPUs (AMD EPYC, AMD EPYC 9755).", "r²SCAN+rVV10 relaxation in our DFT code, 14 runs (109 atoms): 122 to 453 s each on 16 vCPUs (AMD EPYC 9755, Intel Xeon Platinum 8488C).", "HSE06 single point in our DFT code (108 atoms): 14 s on one H100.", "HSE06 relaxation in our DFT code, 14 runs (109 atoms): 14 to 35 s each on one H100.", "r²SCAN+rVV10 search for a lower electronic state in our DFT code, 6 runs (109 atoms): 220 to 634 s each on 16 vCPUs (AMD EPYC 9755, Intel Xeon 6975P-C).", "HSE06 search for a lower electronic state in our DFT code, 7 runs (109 atoms): 29 to 40 s each on one H100.", "screened hybrid single point in our DFT code (108 atoms): 26 s on one H200.", "screened hybrid single point with a search for a lower electronic state in our DFT code, 4 runs (109 atoms): 75 to 97 s each on one H100.", "rev-vdW-DF2 single point in our DFT code (108 atoms): 23 s on 16 vCPUs (AMD EPYC).", "rev-vdW-DF2 relaxation with a search for a lower electronic state in our DFT code, 4 runs (109 atoms): 301 to 351 s each on 16 vCPUs (AMD EPYC 9755).", "r²SCAN+rVV10 spin–orbit single point in our DFT code (108 atoms): 13 s on one H200.", "r²SCAN+rVV10 spin–orbit single point with a search for a lower electronic state in our DFT code, 4 runs (109 atoms): 25 to 41 s each on one H100.", "r²SCAN+rVV10 single point in our DFT code (192 atoms): 11 s on one H200.", "r²SCAN+rVV10 relaxation in our DFT code, 4 runs (193 atoms): 22 to 48 s each on one H100."]}